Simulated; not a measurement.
{"formula": "Li3Rh2NpSe6", "space_group": "C2/m", "property": "effective masses", "method": {"name": "r²SCAN without spin–orbit coupling or phonons, as the bare bands' conductivity masses, averaged over each edge's carriers at 300 K", "program": "The DFT code and BoltzTraP2 26.3.1", "known_error": "We have no test on magnets or on f bands, whose masses depend strongly on the functional."}, "notes": ["A carrier's mass is the harmonic mean over directions.", "The distance to the next band is the least at one k-point, among the states within 0.1 eV of the edge.", "The masses are averaged over magnetic domains.", "The moments are held in their order, which a real crystal may have lost at 300 K. Another order, even of nearly the same energy, can halve or double a heavy mass.", "In reality an actinide's 5f bands are much changed by spin–orbit coupling and by correlation, which are left out, so the figures for any edge that is made of them are only a rough guide.", "The remaining notes are on the crystal's structure and ground state.", "A partly filled 5f shell has several states in r²SCAN, and a calculation can end in one that is up to 0.1 eV per atom above the lowest, with another gap and another ranking of the magnetic orders.", "The ground state's moments on neptunium are the spins alone, without the orbital moments that spin–orbit coupling brings. The real moments on neptunium, and their order, may be quite different, or they may vanish.", "r²SCAN puts the filled 5f levels of neptunium too high and the empty ones too low, so the real gap may be much wider than r²SCAN's.", "With spin–orbit coupling a gap in r²SCAN is usually too narrow, so it needn't be nearer the real one than the gap without.", "r²SCAN can choose the wrong magnetic order, or give one to a crystal that really has none."], "caution": "Some of these results are doubtful; see the notes after them.", "values": {"electron_mass_mₑ": 1.1, "electron_masses_by_direction_mₑ": {"at 11° from [101]": 0.62, "at 14° from [10−1]": 1.7, "along b": 2.0}, "electron_density_of_states_mass_mₑ": 2.4, "effective_density_of_conduction_states_at_300_K_per_cm3": 9.1e+19, "distance_to_the_next_conduction_band_of_its_spin_eV": 0.01, "hole_mass_mₑ": 3.0, "hole_masses_by_direction_mₑ": {"along b": 2.2, "at 3° from a": 2.2, "at 3° from the normal to the ab plane": 9.7}, "hole_density_of_states_mass_mₑ": 5.2, "effective_density_of_valence_states_at_300_K_per_cm3": 3e+20, "distance_to_the_next_valence_band_of_its_spin_eV": 0.15}, "structure": {"cell": {"a": 6.485, "b": 11.206, "c": 6.866, "beta": 108.36}, "sites": [["Li", "2a", 0, 0, 0], ["Li", "4g", 0, 0.3395, 0], ["Rh", "4h", 0, 0.167, 0.5], ["Np", "2d", 0, 0.5, 0.5], ["Se", "4i", 0.2064, 0, 0.7354], ["Se", "8j", 0.2359, 0.1869, 0.2669]], "relaxed_in": "r²SCAN", "starting_structure": "a calculated one from the Alexandria database"}, "ground_state": {"method": "r²SCAN", "program": "dft", "energy_above_hull_meV_per_atom": 41, "magnetic_order": "antiferromagnetic"}, "notes_on_the_results": {"notes": ["The gap of these bands, 0.45 eV, is well under HSE06's, 1.24, so their edges may be other states than the real ones, or have other shapes.", "The magnetic cell is twice as large as the crystal's primitive cell. That folds the bands, so the next band can be the same one, brought from another wavevector.", "The remaining notes are on the crystal's structure and ground state.", "The ground state's band edges weren't searched for again with spin–orbit coupling, so its gap with that may be too wide."]}, "run_times": {"this_property": ["r²SCAN single point with band energies, 6 runs (24 atoms, 90 k-points, spin-polarised): from 11 min (bands at 1 k-point) to 22 min (bands at 287 k-points) on 16 vCPUs, summing to 85 min.", "BoltzTraP2, band interpolation and Boltzmann transport (24 atoms, 18 bands, 562 irreducible k-points): 12 s on 4 vCPUs (AMD EPYC).", "Together these used 23 vCPU-hours."]}}